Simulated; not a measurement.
{"formula": "SrLaGa3", "space_group": "Cmcm", "property": "surface energy and work function", "of": {"face": "(1 1 0)", "termination": "La, with Sr at 0.60 Å beneath it as cut"}, "method": {"name": "r²SCAN on a slab", "program": "dft", "known_error": "In our r²SCAN tests, work functions were 0.2 eV too low on average and up to 0.7 (37 faces of 16 crystals), and five elements' mean surface energies within 21% of measurement; compounds' are untested."}, "notes": ["The surface stress is rough: in our test on one face of a metal, it went from 0.8 to 1.9 N/m with the mesh and the thickness.", "The cut breaks 20.1 La–Ga (3.35 to 3.44 Å), 10.0 Sr–Ga (3.29 to 3.30 Å) and 3.3 Sr–Sr (4.11 Å) bonds per nm², for the two new faces together.", "The slab is bare and stoichiometric. A learned potential (PET-OMat) chose its cut and starting positions, from which r²SCAN relaxed it. A reconstruction may have been missed, and no other thickness was tried."], "values": {"surface_energy_J_per_m2": 1.06, "work_function_eV": 2.87, "tensile_surface_stress_averaged_over_directions_N_per_m": 0.3, "outer_atoms_move_out_from_slab_middle_A": {"La": -0.34}}, "structure": {"cell": {"a": 4.526, "b": 27.284, "c": 4.322}, "sites": [["Sr", "4c", 0, 0.201, 0.25], ["La", "4c", 0, 0.9323, 0.25], ["Ga", "4c", 0, 0.3371, 0.25], ["Ga", "4c", 0, 0.523, 0.25], ["Ga", "4c", 0, 0.6138, 0.25]], "relaxed_in": "r²SCAN", "starting_structure": "a calculated one from the Alexandria database", "slab": {"atoms": 30, "thickness_A": 13.4, "surface_cell": {"a": 4.32, "b": 13.83, "gamma": 90.0}}}, "ground_state": {"method": "r²SCAN", "program": "dft", "energy_above_hull_meV_per_atom": 11, "magnetic_order": "none"}, "run_times": {"this_property": ["The learned potential PET-OMat, first guess at the structure, which DFT may not use (10 atoms): 8 s on 4 vCPUs (AMD EPYC).", "The learned potential PET-OMat, screening and relaxations of candidate slabs, 3 runs (at most 112 atoms): from 59 s (1 face) to 3.1 min (14 faces) on 16 vCPUs, summing to 5.5 min.", "r²SCAN relaxation in a fixed cell (10 atoms, 72 k-points, cell with vacuum, 4 steps): 32 s on 4 vCPUs (AMD EPYC).", "r²SCAN single point, 2 runs (10 atoms): 34 s (156 k-points, cell with vacuum) and 93 s (780 k-points) on 4 vCPUs (Intel Xeon).", "r²SCAN relaxation in a fixed cell, 4 runs (30 atoms, 27 k-points, cell with vacuum): from 57 s (6 steps) to 2.3 min (9 steps) on 16 vCPUs, summing to 5.5 min.", "r²SCAN single point, 6 runs: from 26 s (10 atoms, 780 k-points) to 2.2 min (30 atoms, 52 k-points, cell with vacuum) on 16 vCPUs, summing to 6.2 min.", "Together these used 4.8 vCPU-hours.", "These runs were for 5 cuts of its faces together."]}}